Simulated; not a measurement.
{"formula": "BaGa2Si2O8", "space_group": "C2/c", "property": "the electronic and static permittivities, Born charges and optical vibrations at Γ", "method": {"name": "the dielectric response, starting from the crystal as relaxed in r²SCAN+D4", "program": "our DFT code", "run_in": "r²SCAN+D4", "as_run": ["Our DFT code calculated the response to a field by perturbation theory in r²SCAN, and the vibrations at Γ from displacements in r²SCAN+D4, for the relaxed crystal."], "by_quantity": ["birefringence: r²SCAN, of the electrons alone, at long wavelengths; in size", "electronic permittivity: r²SCAN", "refractive index: r²SCAN, of the electrons alone, at long wavelengths"], "in_general": "Perturbation theory gives the electronic permittivity and, except in most magnets, the Born charges. Where it can't take the ground state's functional, another stands in. Harmonic vibrations give the ions' part. Against measurements, r²SCAN's electronic permittivity was typically 5% off (HSE06's 2%), at worst 31% high or 66% low, and the top frequency 3%. Across 120 crystals, r²SCAN's static permittivity was typically 4% off below 20, and 21% above. Our DFT code gives the electrons' response and force constants. A repeat uses VASP. Our own scripts take slopes where runs give only forces or Berry phases, impose symmetry and sum rules, find the modes, and apply Gonze and Lee's formulas."}, "notes": ["Our DFT code calculated the response to a field by perturbation theory in r²SCAN, and the vibrations at Γ from displacements in r²SCAN+D4, for the relaxed crystal."], "structure": {"cell": {"a": 13.458, "b": 13.21, "c": 8.717, "beta": 100.88}, "sites": [["Ba", "8f", 0.186, 0.2497, 0.2151], ["Ga", "8f", 0.0761, 0.1236, 0.5327], ["Ga", "8f", 0.13, 0.4341, 0.8851], ["Si", "8f", 0.0766, 0.362, 0.5192], ["Si", "8f", 0.1446, 0.0705, 0.9041], ["O", "8f", 0.0448, 0.3677, 0.9917], ["O", "8f", 0.0606, 0.1161, 0.9979], ["O", "8f", 0.1067, 0.2494, 0.4671], ["O", "8f", 0.1157, 0.4306, 0.3873], ["O", "8f", 0.136, 0.0513, 0.3967], ["O", "8f", 0.1383, 0.3837, 0.6942], ["O", "8f", 0.1421, 0.1195, 0.7336], ["O", "8f", 0.2502, 0.116, 0.004]], "relaxed_in": "r²SCAN+D4", "starting_structure": "a measured one from the Crystallography Open Database"}, "values": {"electronic_permittivity": "2.71 (in r²SCAN)", "static_permittivity": 7.9, "refractive_index": "1.646 (in r²SCAN)", "birefringence": "0.017 (in r²SCAN)", "lowest_optical_vibration_at_Γ_in_cm⁻¹": 45, "highest_vibration_at_Γ_without_the_longitudinal_shift_in_cm⁻¹": 1086, "highest_vibration_at_Γ_with_the_longitudinal_shift_in_cm⁻¹": 1106}, "notes_on_the_results": {"notes": ["Electronic permittivity ε∞, with the ions held: 2.71 along b, and from 2.68 to 2.74 in the plane of a and c, with a mean of 2.71. Well below the gap and above the vibrations, the mean gives a refractive index of 1.646, and the birefringence is 0.017.", "Born charges in e, as means over directions, with their range over an element's sites: Ba +2.69, Ga +2.76 to +2.78, Si +3.09 to +3.13, O −1.90 to −1.70.", "Static permittivity, with the ions free and the cell held: 7.72 along b, and from 6.25 to 9.68 in the plane of a and c, with a mean of 7.88. Of the 5.18 that the ions add to the mean, 1.06 comes from the vibration at 61 cm⁻¹ (kinetic energy 53% Ba, 28% O and 12% Ga) and 0.56 from that at 100 cm⁻¹ (59% Ba, 24% O and 12% Ga). The lowest vibration that adds 0.1 or more is at 50 cm⁻¹ (56% Ba, 23% O and 16% Ga), and adds 0.20. The polar vibrations' mean frequency, weighted by what each adds and taken over inverse squares, is 99 cm⁻¹.", "Optical vibrations at Γ, without the longitudinal shift, run from 45 to 1086 cm⁻¹, and number 153. The lowest one's kinetic energy is 72% Ba and 19% O, and the highest one's 68% O and 32% Si. With the field that a long polar wave brings, the highest frequency in any direction is 1106 cm⁻¹."]}, "run_times": {"this_calculation": ["Our DFT code, r²SCAN+D4 finite-difference Γ-point phonons with their ground state (52 atoms, 18 k-points): 8.9 min on 16 vCPUs (AMD EPYC).", "Our DFT code, r²SCAN DFPT permittivity and Born charges with their ground state (52 atoms, 18 k-points, 18-point k-mesh for the density and further k-points of its own for the field's response): 35 s on 16 vCPUs (AMD EPYC).", "Together these used 2.5 vCPU-hours."]}}